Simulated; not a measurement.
{"formula": "NbPdP", "space_group": "Pnma", "property": "Bader charges", "method": {"name": "r²SCAN, with Bader's analysis of the density", "program": "our DFT code", "known_error": "In our tests on over 100 crystals, our DFT code's and VASP's mean charges of an element differed by 0.01 e in the median, and by about 0.3 e at most, in perchlorates, where our DFT code's match a calculation with all the electrons."}, "notes": ["A Bader charge is not an oxidation state: in a salt it's usually smaller, and in an alloy it also counts how the atoms share the space.", "Our own script averages the atoms' charges, and gives any maximum of the density on a bond between two like atoms of a non-metal or metalloid to those atoms.", "Electrons between the atoms, as in an electride, count as an atom's unless the density has a maximum there."], "values": {"mean_charges_e": {"Nb": 1.21, "Pd": -0.36, "P": -0.85}, "mean_basin_volumes_Å3": {"Nb": 13.9, "Pd": 15.2, "P": 15.2}}, "structure": {"cell": {"a": 6.397, "b": 3.713, "c": 7.472}, "sites": [["Nb", "4c", 0.0271, 0.25, 0.1522], ["Pd", "4c", 0.1431, 0.25, 0.5697], ["P", "4c", 0.2658, 0.25, 0.8691]], "relaxed_in": "r²SCAN", "starting_structure": "a calculated one from the Alexandria database"}, "ground_state": {"method": "r²SCAN", "program": "our DFT code", "energy_above_hull_meV_per_atom": 95, "magnetic_order": "none"}, "run_times": {"this_property": ["Our DFT code, r²SCAN single point with Bader charges (12 atoms, 500 k-points): 84 s on 4 vCPUs (Intel Xeon)."]}}